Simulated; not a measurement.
{"material": "amorphous Be₀.₈Ti₀.₂O₁.₀₃N₀.₁₁ on GaN", "family": "amorphous insulators on GaN and silicon carbide", "design": {"channel": "GaN", "host": "Be", "guest": "Ti", "share": 0.2, "nitrogen": 0.1}, "what": "one periodic stack of amorphous Be₀.₈Ti₀.₂O₁.₀₃N₀.₁₁ and GaN(0001), with two interfaces", "formula": "Be52Ga120Ti13H18N128O75", "method": "Quenched from the melt with the learned potential PET-MAD, and partly relaxed in r²SCAN with the channel's inner planes held. The barriers use this stack's line-up, HSE06 edges for the channel, and dielectric-dependent PBE0 edges for the vibrating glass. The channel is two mirrored halves, whose backs are capped with hydrogen and face each other across a gap.", "check_against_measurements": {"summary": "Barriers for holes were compared with 18 photoemission values from three groups, mostly of simple oxides on GaN. A change of insulator within one group's values was 0.63 eV off, against 1.03 eV for predicting no change, but among the metal oxides alone it was hardly better than predicting no change. Barriers for electrons failed the same check (1.6 eV off, no better than no change), and oxynitrides, the interface's own dipole and the other properties are unchecked.", "properties": {"barrier for holes": {"bar": "missed, with an error in a change of 0.63 eV, where 0.5 was allowed and predicting no change gives 1.03", "least_change_taken_as_resolved": "0.65 eV"}}, "failed": {"barrier for electrons": "an error in a change of 1.63 eV, against a bar of 0.50 and 1.60 for predicting no change"}}, "known_limit": "Against 12 measured cases on GaN and SiC, ten of this method's conduction edges were within about 0.8 eV, as often high as low. MgO's was about 3 eV too low, and that of an oxide of Al and Ti 1.5 eV too high. So a change in the barrier for electrons between insulators was no better than predicting none.", "caveats": ["By our own rule, a cell is partly crystallised if its cations' strongest Bragg peak is over half a perfect crystal's. Glassy ones have 0.15 to 0.4 of it, and some lie between.", "The hybrid's gaps of these glasses can miss those of real films by about 2 eV either way. Silica's is 9.9 eV against a measured 8.9 (Afanas'ev and Stesmans, 2000), and MgO's barriers on GaN are 2.3 eV for holes and 0.1 for electrons, against a measured 1.2 and 2.8 (Supardan and colleagues, 2019)."], "quench_ps": 14.7, "partly_crystallised": false, "strongest_bragg_peak_of_the_cations": 0.117, "barriers_ev": {"electrons": 0.997, "holes": 1.446}, "r2scan_gap_at_one_k_point_ev": 2.335, "largest_force_left_ev_angstrom": 0.118, "structure_from_learned_potential": {"lattice_angstrom": [[9.567, 5.524, 0.0], [-9.567, 5.524, 0.0], [0.0, 0.0, 44.69]], "sites_fractional": [["Ga", 0.987, 0.4968, 0.6301], ["Ga", 0.1678, 0.8407, 0.6254], ["Ga", 0.9978, 0.001, 0.6263], ["Ga", 0.1595, 0.3326, 0.6267], ["Ga", 0.3389, 0.6684, 0.6337], ["Ga", 0.3361, 0.1693, 0.6294], ["Ga", 0.5007, 0.5032, 0.6265], ["Ga", 0.667, 0.8344, 0.6289], ["Ga", 0.4975, 0.9997, 0.627], ["Ga", 0.6638, 0.3346, 0.6241], ["Ga", 0.838, 0.6775, 0.6293], ["Ga", 0.8293, 0.1643, 0.6257], ["N", 0.166, 0.666, 0.6173], ["N", 0.3365, 0.0064, 0.6119], ["N", 0.1677, 0.1684, 0.6146], ["N", 0.3297, 0.5001, 0.6149], ["N", 0.4997, 0.8324, 0.6143], ["N", 0.4959, 0.3353, 0.6124], ["N", 0.6684, 0.6693, 0.6138], ["N", 0.8318, 0.9981, 0.6122], ["N", 0.6638, 0.1662, 0.6126], ["N", 0.8306, 0.5073, 0.6134], ["N", 0.9989, 0.837, 0.6117], ["N", 0.9947, 0.3348, 0.6128], ["Ga", 0.1674, 0.6659, 0.5715], ["Ga", 0.3342, 0.0016, 0.5692], ["Ga", 0.1675, 0.1666, 0.5701], ["Ga", 0.3329, 0.501, 0.5705], ["Ga", 0.4998, 0.8325, 0.5706], ["Ga", 0.4985, 0.3333, 0.5692], ["Ga", 0.668, 0.6677, 0.5701], ["Ga", 0.8327, 0.9989, 0.5692], ["Ga", 0.6658, 0.1657, 0.5691], ["Ga", 0.8342, 0.5021, 0.5698], ["Ga", 0.9992, 0.8333, 0.569], ["Ga", 0.9992, 0.3338, 0.5695], ["N", 0.0, 0.5, 0.5554], ["N", 0.1667, 0.8333, 0.5554], ["N", 0.0, 0.0, 0.5554], ["N", 0.1667, 0.3333, 0.5554], ["N", 0.3333, 0.6667, 0.5554], ["N", 0.3333, 0.1667, 0.5554], ["N", 0.5, 0.5, 0.5554], ["N", 0.6667, 0.8333, 0.5554], ["N", 0.5, 0.0, 0.5554], ["N", 0.6667, 0.3333, 0.5554], ["N", 0.8333, 0.6667, 0.5554], ["N", 0.8333, 0.1667, 0.5554], ["Ga", 0.0, 0.5, 0.5116], ["Ga", 0.1667, 0.8333, 0.5116], ["Ga", 0.0, 0.0, 0.5116], ["Ga", 0.1667, 0.3333, 0.5116], ["Ga", 0.3333, 0.6667, 0.5116], ["Ga", 0.3333, 0.1667, 0.5116], ["Ga", 0.5, 0.5, 0.5116], ["Ga", 0.6667, 0.8333, 0.5116], ["Ga", 0.5, 0.0, 0.5116], ["Ga", 0.6667, 0.3333, 0.5116], ["Ga", 0.8333, 0.6667, 0.5116], ["Ga", 0.8333, 0.1667, 0.5116], ["N", 0.1667, 0.6667, 0.4973], ["N", 0.3333, 1.0, 0.4973], ["N", 0.1667, 0.1667, 0.4973], ["N", 0.3333, 0.5, 0.4973], ["N", 0.5, 0.8333, 0.4973], ["N", 0.5, 0.3333, 0.4973], ["N", 0.6667, 0.6667, 0.4973], ["N", 0.8333, 1.0, 0.4973], ["N", 0.6667, 0.1667, 0.4973], ["N", 0.8333, 0.5, 0.4973], ["N", 0.0, 0.8333, 0.4973], ["N", 1.0, 0.3333, 0.4973], ["Ga", 0.1667, 0.6667, 0.4535], ["Ga", 0.3333, 1.0, 0.4535], ["Ga", 0.1667, 0.1667, 0.4535], ["Ga", 0.3333, 0.5, 0.4535], ["Ga", 0.5, 0.8333, 0.4535], ["Ga", 0.5, 0.3333, 0.4535], ["Ga", 0.6667, 0.6667, 0.4535], ["Ga", 0.8333, 1.0, 0.4535], ["Ga", 0.6667, 0.1667, 0.4535], ["Ga", 0.8333, 0.5, 0.4535], ["Ga", 0.0, 0.8333, 0.4535], ["Ga", 1.0, 0.3333, 0.4535], ["N", 0.0, 0.5, 0.4392], ["N", 0.1667, 0.8333, 0.4392], ["N", 0.0, 0.0, 0.4392], ["N", 0.1667, 0.3333, 0.4392], ["N", 0.3333, 0.6667, 0.4392], ["N", 0.3333, 0.1667, 0.4392], ["N", 0.5, 0.5, 0.4392], ["N", 0.6667, 0.8333, 0.4392], ["N", 0.5, 0.0, 0.4392], ["N", 0.6667, 0.3333, 0.4392], ["N", 0.8333, 0.6667, 0.4392], ["N", 0.8333, 0.1667, 0.4392], ["Ga", 0.0, 0.5, 0.3954], ["Ga", 0.1667, 0.8333, 0.3954], ["Ga", 0.0, 0.0, 0.3954], ["Ga", 0.1667, 0.3333, 0.3954], ["Ga", 0.3333, 0.6667, 0.3954], ["Ga", 0.3333, 0.1667, 0.3954], ["Ga", 0.5, 0.5, 0.3954], ["Ga", 0.6667, 0.8333, 0.3954], ["Ga", 0.5, 0.0, 0.3954], ["Ga", 0.6667, 0.3333, 0.3954], ["Ga", 0.8333, 0.6667, 0.3954], ["Ga", 0.8333, 0.1667, 0.3954], ["N", 0.1667, 0.6667, 0.381], ["N", 0.3333, 1.0, 0.381], ["N", 0.1667, 0.1667, 0.381], ["N", 0.3333, 0.5, 0.381], ["N", 0.5, 0.8333, 0.381], ["N", 0.5, 0.3333, 0.381], ["N", 0.6667, 0.6667, 0.381], ["N", 0.8333, 1.0, 0.381], ["N", 0.6667, 0.1667, 0.381], ["N", 0.8333, 0.5, 0.381], ["N", 0.0, 0.8333, 0.381], ["N", 1.0, 0.3333, 0.381], ["H", 0.3333, 1.0, 0.3582], ["H", 0.1667, 0.1667, 0.3582], ["H", 0.3333, 0.5, 0.3582], ["H", 0.5, 0.8333, 0.3582], ["H", 0.6667, 0.6667, 0.3582], ["H", 0.6667, 0.1667, 0.3582], ["H", 0.8333, 0.5, 0.3582], ["H", 0.0, 0.8333, 0.3582], ["H", 1.0, 0.3333, 0.3582], ["Ga", 0.9998, 0.5004, 0.0007], ["Ga", 0.173, 0.8305, 0.9989], ["Ga", 0.0064, 0.0048, 0.9987], ["Ga", 0.1731, 0.331, 0.9986], ["Ga", 0.3303, 0.6592, 0.9983], ["Ga", 0.3319, 0.1631, 0.0017], ["Ga", 0.4991, 0.4987, 0.0004], ["Ga", 0.6675, 0.8349, 0.0071], ["Ga", 0.5009, 0.0059, 0.999], ["Ga", 0.6706, 0.3338, 0.0], ["Ga", 0.83, 0.6621, 0.9993], ["Ga", 0.8326, 0.1612, 0.9988], ["N", 0.1689, 0.6641, 0.0145], ["N", 0.3343, 0.9969, 0.0158], ["N", 0.1675, 0.1662, 0.016], ["N", 0.3346, 0.4988, 0.0154], ["N", 0.4979, 0.8338, 0.0121], ["N", 0.5027, 0.3328, 0.0136], ["N", 0.667, 0.6673, 0.015], ["N", 0.8368, 0.998, 0.0153], ["N", 0.6694, 0.167, 0.0147], ["N", 0.833, 0.4999, 0.0157], ["N", 0.0016, 0.8316, 0.0112], ["N", 0.0019, 0.3309, 0.0121], ["Ga", 0.1671, 0.6666, 0.0578], ["Ga", 0.3333, 0.9995, 0.0584], ["Ga", 0.1669, 0.1672, 0.0585], ["Ga", 0.333, 0.4995, 0.0581], ["Ga", 0.4974, 0.8333, 0.058], ["Ga", 0.5004, 0.333, 0.0577], ["Ga", 0.6669, 0.6651, 0.0589], ["Ga", 0.8358, 0.0017, 0.0589], ["Ga", 0.6671, 0.1669, 0.0579], ["Ga", 0.8332, 0.4997, 0.0584], ["Ga", 0.0008, 0.8335, 0.0567], ["Ga", 0.001, 0.3331, 0.0569], ["N", 0.0, 0.5, 0.0724], ["N", 0.1667, 0.8333, 0.0724], ["N", 0.0, 0.0, 0.0724], ["N", 0.1667, 0.3333, 0.0724], ["N", 0.3333, 0.6667, 0.0724], ["N", 0.3333, 0.1667, 0.0724], ["N", 0.5, 0.5, 0.0724], ["N", 0.6667, 0.8333, 0.0724], ["N", 0.5, 0.0, 0.0724], ["N", 0.6667, 0.3333, 0.0724], ["N", 0.8333, 0.6667, 0.0724], ["N", 0.8333, 0.1667, 0.0724], ["Ga", 0.0, 0.5, 0.1162], ["Ga", 0.1667, 0.8333, 0.1162], ["Ga", 0.0, 0.0, 0.1162], ["Ga", 0.1667, 0.3333, 0.1162], ["Ga", 0.3333, 0.6667, 0.1162], ["Ga", 0.3333, 0.1667, 0.1162], ["Ga", 0.5, 0.5, 0.1162], ["Ga", 0.6667, 0.8333, 0.1162], ["Ga", 0.5, 0.0, 0.1162], ["Ga", 0.6667, 0.3333, 0.1162], ["Ga", 0.8333, 0.6667, 0.1162], ["Ga", 0.8333, 0.1667, 0.1162], ["N", 0.1667, 0.6667, 0.1306], ["N", 0.3333, 1.0, 0.1306], ["N", 0.1667, 0.1667, 0.1306], ["N", 0.3333, 0.5, 0.1306], ["N", 0.5, 0.8333, 0.1306], ["N", 0.5, 0.3333, 0.1306], ["N", 0.6667, 0.6667, 0.1306], ["N", 0.8333, 1.0, 0.1306], ["N", 0.6667, 0.1667, 0.1306], ["N", 0.8333, 0.5, 0.1306], ["N", 0.0, 0.8333, 0.1306], ["N", 1.0, 0.3333, 0.1306], ["Ga", 0.1667, 0.6667, 0.1743], ["Ga", 0.3333, 1.0, 0.1743], ["Ga", 0.1667, 0.1667, 0.1743], ["Ga", 0.3333, 0.5, 0.1743], ["Ga", 0.5, 0.8333, 0.1743], ["Ga", 0.5, 0.3333, 0.1743], ["Ga", 0.6667, 0.6667, 0.1743], ["Ga", 0.8333, 1.0, 0.1743], ["Ga", 0.6667, 0.1667, 0.1743], ["Ga", 0.8333, 0.5, 0.1743], ["Ga", 0.0, 0.8333, 0.1743], ["Ga", 1.0, 0.3333, 0.1743], ["N", 0.0, 0.5, 0.1887], ["N", 0.1667, 0.8333, 0.1887], ["N", 0.0, 0.0, 0.1887], ["N", 0.1667, 0.3333, 0.1887], ["N", 0.3333, 0.6667, 0.1887], ["N", 0.3333, 0.1667, 0.1887], ["N", 0.5, 0.5, 0.1887], ["N", 0.6667, 0.8333, 0.1887], ["N", 0.5, 0.0, 0.1887], ["N", 0.6667, 0.3333, 0.1887], ["N", 0.8333, 0.6667, 0.1887], ["N", 0.8333, 0.1667, 0.1887], ["Ga", 0.0, 0.5, 0.2325], ["Ga", 0.1667, 0.8333, 0.2325], ["Ga", 0.0, 0.0, 0.2325], ["Ga", 0.1667, 0.3333, 0.2325], ["Ga", 0.3333, 0.6667, 0.2325], ["Ga", 0.3333, 0.1667, 0.2325], ["Ga", 0.5, 0.5, 0.2325], ["Ga", 0.6667, 0.8333, 0.2325], ["Ga", 0.5, 0.0, 0.2325], ["Ga", 0.6667, 0.3333, 0.2325], ["Ga", 0.8333, 0.6667, 0.2325], ["Ga", 0.8333, 0.1667, 0.2325], ["N", 0.1667, 0.6667, 0.2468], ["N", 0.3333, 1.0, 0.2468], ["N", 0.1667, 0.1667, 0.2468], ["N", 0.3333, 0.5, 0.2468], ["N", 0.5, 0.8333, 0.2468], ["N", 0.5, 0.3333, 0.2468], ["N", 0.6667, 0.6667, 0.2468], ["N", 0.8333, 1.0, 0.2468], ["N", 0.6667, 0.1667, 0.2468], ["N", 0.8333, 0.5, 0.2468], ["N", 0.0, 0.8333, 0.2468], ["N", 1.0, 0.3333, 0.2468], ["H", 0.3333, 1.0, 0.2696], ["H", 0.1667, 0.1667, 0.2696], ["H", 0.3333, 0.5, 0.2696], ["H", 0.5, 0.8333, 0.2696], ["H", 0.6667, 0.6667, 0.2696], ["H", 0.6667, 0.1667, 0.2696], ["H", 0.8333, 0.5, 0.2696], ["H", 0.0, 0.8333, 0.2696], ["H", 1.0, 0.3333, 0.2696], ["O", 0.1086, 0.1246, 0.8187], ["O", 0.0589, 0.386, 0.8175], ["O", 0.9255, 0.4967, 0.7674], ["O", 0.2055, 0.1585, 0.9136], ["Ti", 0.2905, 0.4382, 0.8721], ["O", 0.3626, 0.541, 0.9102], ["O", 0.821, 0.1445, 0.7936], ["O", 0.5005, 0.0564, 0.9588], ["O", 0.2827, 0.9551, 0.9107], ["O", 0.5511, 0.8942, 0.7157], ["O", 0.6411, 0.3203, 0.6647], ["Be", 0.7703, 0.3711, 0.6873], ["Be", 0.5467, 0.0554, 0.7852], ["O", 0.4245, 0.4581, 0.7732], ["O", 0.9708, 0.9974, 0.7518], ["Be", 0.0459, 0.3942, 0.6802], ["O", 0.3056, 0.3887, 0.8276], ["Be", 0.1839, 0.5585, 0.8248], ["Ti", 0.9312, 0.2384, 0.8851], ["Be", 0.216, 0.1146, 0.7977], ["N", 0.1909, 0.935, 0.8202], ["O", 0.6905, 0.3679, 0.8827], ["N", 0.3912, 0.2177, 0.8094], ["Be", 0.209, 0.0388, 0.8977], ["Be", 0.9476, 0.6662, 0.8818], ["Be", 0.6888, 0.3923, 0.8078], ["O", 0.6099, 0.441, 0.8296], ["Be", 0.0216, 0.5548, 0.6981], ["Be", 0.8119, 0.9782, 0.6795], ["Be", 0.5178, 0.6215, 0.8969], ["O", 0.0998, 0.0085, 0.8725], ["O", 0.3657, 0.1943, 0.6715], ["Be", 0.7461, 0.1837, 0.8212], ["Be", 0.6385, 0.575, 0.9423], ["O", 0.7113, 0.3446, 0.9584], ["O", 0.1216, 0.9343, 0.7141], ["Ti", 0.4818, 0.7673, 0.8369], ["Ti", 0.3197, 0.0013, 0.6901], ["Ti", 0.6581, 0.5106, 0.8707], ["O", 0.904, 0.565, 0.9122], ["Be", 0.0784, 0.1628, 0.6827], ["Be", 0.9232, 0.3708, 0.84], ["O", 0.1636, 0.5374, 0.7664], ["O", 0.6269, 0.8817, 0.8148], ["O", 0.8305, 0.0642, 0.7151], ["O", 0.5489, 0.6495, 0.7213], ["O", 0.7062, 0.8846, 0.7591], ["Be", 0.9728, 0.1294, 0.7367], ["N", 0.7926, 0.1078, 0.9583], ["Be", 0.368, 0.4896, 0.8019], ["O", 0.6855, 0.8268, 0.6705], ["Be", 0.2856, 0.5615, 0.6996], ["O", 0.4052, 0.8138, 0.9152], ["O", 0.5327, 0.689, 0.8652], ["Ti", 0.7941, 0.5373, 0.7487], ["Be", 0.2476, 0.8033, 0.9274], ["Be", 0.0858, 0.1295, 0.8912], ["Ti", 0.5408, 0.3809, 0.6883], ["N", 0.9361, 0.4451, 0.671], ["Be", 0.3474, 0.4829, 0.9487], ["Be", 0.5543, 0.7715, 0.7396], ["O", 0.982, 0.0091, 0.67], ["O", 0.4475, 0.9666, 0.6672], ["Be", 0.8374, 0.856, 0.7554], ["O", 0.3867, 0.9651, 0.7833], ["Be", 0.9136, 0.0828, 0.942], ["Be", 0.548, 0.6824, 0.6854], ["O", 0.9782, 0.5386, 0.9619], ["O", 0.639, 0.3823, 0.7723], ["Be", 0.1299, 0.7692, 0.8347], ["Be", 0.1115, 0.0099, 0.8392], ["Be", 0.4412, 0.3554, 0.8356], ["O", 0.4207, 0.7507, 0.7571], ["Ti", 0.4041, 0.9019, 0.7414], ["Ti", 0.4326, 0.2913, 0.7702], ["O", 0.1676, 0.6369, 0.9145], ["O", 0.5015, 0.5194, 0.9595], ["Be", 0.141, 0.4404, 0.7388], ["Be", 0.1246, 0.7956, 0.7268], ["Be", 0.8491, 0.4193, 0.8944], ["Be", 0.4264, 0.8332, 0.6885], ["O", 0.1345, 0.6625, 0.8119], ["O", 0.934, 0.0984, 0.9069], ["Be", 0.7889, 0.1557, 0.6956], ["Be", 0.1255, 0.5992, 0.8773], ["O", 0.2276, 0.3309, 0.9594], ["Be", 0.8291, 0.5096, 0.9492], ["Be", 0.223, 0.8803, 0.7882], ["Ti", 0.3963, 0.0636, 0.8276], ["Be", 0.3108, 0.6427, 0.7761], ["N", 0.3878, 0.6738, 0.6752], ["O", 0.62, 0.0685, 0.755], ["O", 0.2881, 0.4565, 0.7248], ["O", 0.093, 0.7203, 0.8674], ["Be", 0.7303, 0.9748, 0.79], ["Be", 0.446, 0.5076, 0.7367], ["Be", 0.0322, 0.8893, 0.6807], ["O", 0.442, 0.4012, 0.8703], ["Be", 0.1374, 0.2676, 0.8321], ["O", 0.8947, 0.7322, 0.6694], ["Be", 0.8589, 0.6293, 0.6949], ["O", 0.0127, 0.2863, 0.7497], ["Ti", 0.4318, 0.9514, 0.8905], ["O", 0.4494, 0.0992, 0.7237], ["O", 0.8018, 0.1094, 0.6647], ["Be", 0.5801, 0.2139, 0.882], ["O", 0.1506, 0.7821, 0.7616], ["O", 0.4292, 0.3485, 0.7245], ["O", 0.1278, 0.1773, 0.7155], ["O", 0.3552, 0.6223, 0.8077], ["O", 0.2457, 0.1348, 0.7625], ["N", 0.1169, 0.2807, 0.8702], ["O", 0.775, 0.611, 0.9597], ["O", 0.4185, 0.8857, 0.8513], ["O", 0.586, 0.1206, 0.8157], ["Be", 0.6925, 0.9901, 0.7358], ["Be", 0.3166, 0.6485, 0.9253], ["Be", 0.2704, 0.3088, 0.7202], ["O", 0.1248, 0.5044, 0.7064], ["O", 0.5277, 0.5175, 0.6686], ["O", 0.1095, 0.3048, 0.668], ["Ti", 0.9462, 0.3389, 0.7828], ["N", 0.7247, 0.4854, 0.7084], ["O", 0.9872, 0.6539, 0.7151], ["O", 0.2335, 0.8474, 0.9597], ["O", 0.6314, 0.5932, 0.908], ["O", 0.167, 0.9171, 0.6619], ["Be", 0.0862, 0.627, 0.7763], ["O", 0.8251, 0.6491, 0.8631], ["Be", 0.1187, 0.0443, 0.7375], ["O", 0.436, 0.125, 0.8664], ["O", 0.8271, 0.1983, 0.8517], ["Be", 0.0292, 0.5737, 0.9306], ["O", 0.8517, 0.3006, 0.9144], ["O", 0.0208, 0.0605, 0.9596], ["Be", 0.3367, 0.0134, 0.951], ["O", 0.8107, 0.3576, 0.8151], ["O", 0.2401, 0.5769, 0.8585], ["O", 0.9743, 0.4478, 0.8707], ["Ti", 0.6912, 0.1765, 0.9411], ["Be", 0.6071, 0.1583, 0.7288], ["O", 0.2949, 0.1207, 0.9623], ["O", 0.7359, 0.2441, 0.7095], ["O", 0.8157, 0.7035, 0.7566], ["N", 0.286, 0.8304, 0.7097], ["O", 0.5986, 0.1057, 0.9016], ["Be", 0.1944, 0.1736, 0.9478], ["O", 0.3193, 0.6105, 0.959]]}, "structure_after_r2scan": {"lattice_angstrom": [[9.567, 5.524, 0.0], [-9.567, 5.524, 0.0], [0.0, 0.0, 44.69]], "sites_fractional": [["Ga", 0.9853, 0.4936, 0.6305], ["Ga", 0.1674, 0.839, 0.6256], ["Ga", 0.9974, 0.9995, 0.6263], ["Ga", 0.1595, 0.3311, 0.6266], ["Ga", 0.3391, 0.667, 0.6338], ["Ga", 0.336, 0.1675, 0.6296], ["Ga", 0.5003, 0.5012, 0.6263], ["Ga", 0.6665, 0.8325, 0.6288], ["Ga", 0.4969, 0.9979, 0.6273], ["Ga", 0.6636, 0.3326, 0.6246], ["Ga", 0.8379, 0.6759, 0.6293], ["Ga", 0.8283, 0.1624, 0.6261], ["N", 0.1649, 0.6642, 0.6175], ["N", 0.3361, 0.0049, 0.6121], ["N", 0.1676, 0.1668, 0.6147], ["N", 0.3299, 0.4987, 0.6148], ["N", 0.4995, 0.8314, 0.6144], ["N", 0.4962, 0.3335, 0.6126], ["N", 0.6682, 0.6678, 0.6138], ["N", 0.8315, 0.997, 0.6123], ["N", 0.6632, 0.1646, 0.6128], ["N", 0.8297, 0.5053, 0.6136], ["N", 0.9989, 0.836, 0.6118], ["N", 0.9941, 0.3327, 0.6129], ["Ga", 0.1671, 0.6655, 0.5717], ["Ga", 0.3344, 0.0015, 0.5693], ["Ga", 0.1675, 0.1666, 0.5702], ["Ga", 0.3329, 0.5008, 0.5705], ["Ga", 0.4997, 0.8325, 0.5706], ["Ga", 0.4987, 0.333, 0.5694], ["Ga", 0.668, 0.6675, 0.5701], ["Ga", 0.8326, 0.9989, 0.5693], ["Ga", 0.6658, 0.1656, 0.5693], ["Ga", 0.8339, 0.5019, 0.57], ["Ga", 0.9993, 0.8333, 0.569], ["Ga", 0.999, 0.3337, 0.5696], ["N", 0.0, 0.5, 0.5554], ["N", 0.1667, 0.8333, 0.5554], ["N", 0.0, 0.0, 0.5554], ["N", 0.1667, 0.3333, 0.5554], ["N", 0.3333, 0.6667, 0.5554], ["N", 0.3333, 0.1667, 0.5554], ["N", 0.5, 0.5, 0.5554], ["N", 0.6667, 0.8333, 0.5554], ["N", 0.5, 0.0, 0.5554], ["N", 0.6667, 0.3333, 0.5554], ["N", 0.8333, 0.6667, 0.5554], ["N", 0.8333, 0.1667, 0.5554], ["Ga", 0.0, 0.5, 0.5116], ["Ga", 0.1667, 0.8333, 0.5116], ["Ga", 0.0, 0.0, 0.5116], ["Ga", 0.1667, 0.3333, 0.5116], ["Ga", 0.3333, 0.6667, 0.5116], ["Ga", 0.3333, 0.1667, 0.5116], ["Ga", 0.5, 0.5, 0.5116], ["Ga", 0.6667, 0.8333, 0.5116], ["Ga", 0.5, 0.0, 0.5116], ["Ga", 0.6667, 0.3333, 0.5116], ["Ga", 0.8333, 0.6667, 0.5116], ["Ga", 0.8333, 0.1667, 0.5116], ["N", 0.1667, 0.6667, 0.4973], ["N", 0.3333, 1.0, 0.4973], ["N", 0.1667, 0.1667, 0.4973], ["N", 0.3333, 0.5, 0.4973], ["N", 0.5, 0.8333, 0.4973], ["N", 0.5, 0.3333, 0.4973], ["N", 0.6667, 0.6667, 0.4973], ["N", 0.8333, 1.0, 0.4973], ["N", 0.6667, 0.1667, 0.4973], ["N", 0.8333, 0.5, 0.4973], ["N", 0.0, 0.8333, 0.4973], ["N", 1.0, 0.3333, 0.4973], ["Ga", 0.1667, 0.6667, 0.4535], ["Ga", 0.3333, 1.0, 0.4535], ["Ga", 0.1667, 0.1667, 0.4535], ["Ga", 0.3333, 0.5, 0.4535], ["Ga", 0.5, 0.8333, 0.4535], ["Ga", 0.5, 0.3333, 0.4535], ["Ga", 0.6667, 0.6667, 0.4535], ["Ga", 0.8333, 1.0, 0.4535], ["Ga", 0.6667, 0.1667, 0.4535], ["Ga", 0.8333, 0.5, 0.4535], ["Ga", 0.0, 0.8333, 0.4535], ["Ga", 1.0, 0.3333, 0.4535], ["N", 0.0, 0.5, 0.4392], ["N", 0.1667, 0.8333, 0.4392], ["N", 0.0, 0.0, 0.4392], ["N", 0.1667, 0.3333, 0.4392], ["N", 0.3333, 0.6667, 0.4392], ["N", 0.3333, 0.1667, 0.4392], ["N", 0.5, 0.5, 0.4392], ["N", 0.6667, 0.8333, 0.4392], ["N", 0.5, 0.0, 0.4392], ["N", 0.6667, 0.3333, 0.4392], ["N", 0.8333, 0.6667, 0.4392], ["N", 0.8333, 0.1667, 0.4392], ["Ga", 0.0, 0.5, 0.3954], ["Ga", 0.1667, 0.8333, 0.3954], ["Ga", 0.0, 0.0, 0.3954], ["Ga", 0.1667, 0.3333, 0.3954], ["Ga", 0.3333, 0.6667, 0.3954], ["Ga", 0.3333, 0.1667, 0.3954], ["Ga", 0.5, 0.5, 0.3954], ["Ga", 0.6667, 0.8333, 0.3954], ["Ga", 0.5, 0.0, 0.3954], ["Ga", 0.6667, 0.3333, 0.3954], ["Ga", 0.8333, 0.6667, 0.3954], ["Ga", 0.8333, 0.1667, 0.3954], ["N", 0.1667, 0.6667, 0.381], ["N", 0.3333, 1.0, 0.381], ["N", 0.1667, 0.1667, 0.381], ["N", 0.3333, 0.5, 0.381], ["N", 0.5, 0.8333, 0.381], ["N", 0.5, 0.3333, 0.381], ["N", 0.6667, 0.6667, 0.381], ["N", 0.8333, 1.0, 0.381], ["N", 0.6667, 0.1667, 0.381], ["N", 0.8333, 0.5, 0.381], ["N", 0.0, 0.8333, 0.381], ["N", 1.0, 0.3333, 0.381], ["H", 0.3333, 1.0, 0.3582], ["H", 0.1667, 0.1667, 0.3582], ["H", 0.3333, 0.5, 0.3582], ["H", 0.5, 0.8333, 0.3582], ["H", 0.6667, 0.6667, 0.3582], ["H", 0.6667, 0.1667, 0.3582], ["H", 0.8333, 0.5, 0.3582], ["H", 0.0, 0.8333, 0.3582], ["H", 1.0, 0.3333, 0.3582], ["Ga", 0.0002, 0.5016, 0.0006], ["Ga", 0.1732, 0.8314, 0.999], ["Ga", 0.0065, 0.0062, 0.9988], ["Ga", 0.1738, 0.3323, 0.9985], ["Ga", 0.3305, 0.6597, 0.998], ["Ga", 0.3323, 0.1642, 0.0017], ["Ga", 0.5, 0.5, 1.0], ["Ga", 0.6678, 0.8361, 0.0067], ["Ga", 0.501, 0.007, 0.9991], ["Ga", 0.6712, 0.3346, 1.0], ["Ga", 0.8298, 0.6625, 0.999], ["Ga", 0.8324, 0.1616, 0.9988], ["N", 0.1694, 0.665, 0.0144], ["N", 0.3346, 0.9981, 0.0158], ["N", 0.1683, 0.1676, 0.016], ["N", 0.3357, 0.5, 0.0152], ["N", 0.498, 0.8346, 0.012], ["N", 0.5033, 0.3341, 0.0134], ["N", 0.6673, 0.6682, 0.0147], ["N", 0.8372, 0.999, 0.0153], ["N", 0.6695, 0.1678, 0.0147], ["N", 0.8334, 0.5009, 0.0155], ["N", 0.0015, 0.8323, 0.0111], ["N", 0.0024, 0.332, 0.012], ["Ga", 0.1672, 0.6667, 0.0577], ["Ga", 0.3333, 0.9997, 0.0584], ["Ga", 0.1669, 0.1674, 0.0584], ["Ga", 0.333, 0.4995, 0.0579], ["Ga", 0.4973, 0.8334, 0.0578], ["Ga", 0.5006, 0.3332, 0.0576], ["Ga", 0.6668, 0.6653, 0.0587], ["Ga", 0.8358, 0.0017, 0.0589], ["Ga", 0.6671, 0.1671, 0.0579], ["Ga", 0.8332, 0.4999, 0.0583], ["Ga", 0.0006, 0.8335, 0.0566], ["Ga", 0.001, 0.3333, 0.0568], ["N", 0.0, 0.5, 0.0724], ["N", 0.1667, 0.8333, 0.0724], ["N", 0.0, 0.0, 0.0724], ["N", 0.1667, 0.3333, 0.0724], ["N", 0.3333, 0.6667, 0.0724], ["N", 0.3333, 0.1667, 0.0724], ["N", 0.5, 0.5, 0.0724], ["N", 0.6667, 0.8333, 0.0724], ["N", 0.5, 0.0, 0.0724], ["N", 0.6667, 0.3333, 0.0724], ["N", 0.8333, 0.6667, 0.0724], ["N", 0.8333, 0.1667, 0.0724], ["Ga", 0.0, 0.5, 0.1162], ["Ga", 0.1667, 0.8333, 0.1162], ["Ga", 0.0, 0.0, 0.1162], ["Ga", 0.1667, 0.3333, 0.1162], ["Ga", 0.3333, 0.6667, 0.1162], ["Ga", 0.3333, 0.1667, 0.1162], ["Ga", 0.5, 0.5, 0.1162], ["Ga", 0.6667, 0.8333, 0.1162], ["Ga", 0.5, 0.0, 0.1162], ["Ga", 0.6667, 0.3333, 0.1162], ["Ga", 0.8333, 0.6667, 0.1162], ["Ga", 0.8333, 0.1667, 0.1162], ["N", 0.1667, 0.6667, 0.1306], ["N", 0.3333, 1.0, 0.1306], ["N", 0.1667, 0.1667, 0.1306], ["N", 0.3333, 0.5, 0.1306], ["N", 0.5, 0.8333, 0.1306], ["N", 0.5, 0.3333, 0.1306], ["N", 0.6667, 0.6667, 0.1306], ["N", 0.8333, 1.0, 0.1306], ["N", 0.6667, 0.1667, 0.1306], ["N", 0.8333, 0.5, 0.1306], ["N", 0.0, 0.8333, 0.1306], ["N", 1.0, 0.3333, 0.1306], ["Ga", 0.1667, 0.6667, 0.1743], ["Ga", 0.3333, 1.0, 0.1743], ["Ga", 0.1667, 0.1667, 0.1743], ["Ga", 0.3333, 0.5, 0.1743], ["Ga", 0.5, 0.8333, 0.1743], ["Ga", 0.5, 0.3333, 0.1743], ["Ga", 0.6667, 0.6667, 0.1743], ["Ga", 0.8333, 1.0, 0.1743], ["Ga", 0.6667, 0.1667, 0.1743], ["Ga", 0.8333, 0.5, 0.1743], ["Ga", 0.0, 0.8333, 0.1743], ["Ga", 1.0, 0.3333, 0.1743], ["N", 0.0, 0.5, 0.1887], ["N", 0.1667, 0.8333, 0.1887], ["N", 0.0, 0.0, 0.1887], ["N", 0.1667, 0.3333, 0.1887], ["N", 0.3333, 0.6667, 0.1887], ["N", 0.3333, 0.1667, 0.1887], ["N", 0.5, 0.5, 0.1887], ["N", 0.6667, 0.8333, 0.1887], ["N", 0.5, 0.0, 0.1887], ["N", 0.6667, 0.3333, 0.1887], ["N", 0.8333, 0.6667, 0.1887], ["N", 0.8333, 0.1667, 0.1887], ["Ga", 0.0, 0.5, 0.2325], ["Ga", 0.1667, 0.8333, 0.2325], ["Ga", 0.0, 0.0, 0.2325], ["Ga", 0.1667, 0.3333, 0.2325], ["Ga", 0.3333, 0.6667, 0.2325], ["Ga", 0.3333, 0.1667, 0.2325], ["Ga", 0.5, 0.5, 0.2325], ["Ga", 0.6667, 0.8333, 0.2325], ["Ga", 0.5, 0.0, 0.2325], ["Ga", 0.6667, 0.3333, 0.2325], ["Ga", 0.8333, 0.6667, 0.2325], ["Ga", 0.8333, 0.1667, 0.2325], ["N", 0.1667, 0.6667, 0.2468], ["N", 0.3333, 1.0, 0.2468], ["N", 0.1667, 0.1667, 0.2468], ["N", 0.3333, 0.5, 0.2468], ["N", 0.5, 0.8333, 0.2468], ["N", 0.5, 0.3333, 0.2468], ["N", 0.6667, 0.6667, 0.2468], ["N", 0.8333, 1.0, 0.2468], ["N", 0.6667, 0.1667, 0.2468], ["N", 0.8333, 0.5, 0.2468], ["N", 0.0, 0.8333, 0.2468], ["N", 1.0, 0.3333, 0.2468], ["H", 0.3333, 1.0, 0.2696], ["H", 0.1667, 0.1667, 0.2696], ["H", 0.3333, 0.5, 0.2696], ["H", 0.5, 0.8333, 0.2696], ["H", 0.6667, 0.6667, 0.2696], ["H", 0.6667, 0.1667, 0.2696], ["H", 0.8333, 0.5, 0.2696], ["H", 0.0, 0.8333, 0.2696], ["H", 1.0, 0.3333, 0.2696], ["O", 0.1066, 0.1152, 0.819], ["O", 0.0554, 0.3999, 0.817], ["O", 0.9244, 0.4951, 0.7674], ["O", 0.2034, 0.157, 0.9137], ["Ti", 0.2894, 0.44, 0.8711], ["O", 0.364, 0.5458, 0.9088], ["O", 0.824, 0.1476, 0.7932], ["O", 0.5006, 0.0582, 0.9589], ["O", 0.2812, 0.9551, 0.9109], ["O", 0.5489, 0.889, 0.7156], ["O", 0.6403, 0.3148, 0.6653], ["Be", 0.7664, 0.3637, 0.6885], ["Be", 0.5448, 0.0028, 0.7922], ["O", 0.4187, 0.4505, 0.773], ["O", 0.9701, 0.9942, 0.7521], ["Be", 0.0446, 0.3896, 0.6802], ["O", 0.3023, 0.3829, 0.8274], ["Be", 0.1837, 0.5623, 0.8236], ["Ti", 0.9315, 0.2397, 0.8843], ["Be", 0.2104, 0.0964, 0.7978], ["N", 0.1891, 0.9329, 0.8202], ["O", 0.69, 0.3656, 0.8827], ["N", 0.3895, 0.2144, 0.8093], ["Be", 0.2062, 0.0368, 0.898], ["Be", 0.9448, 0.6643, 0.8819], ["Be", 0.6839, 0.3863, 0.8073], ["O", 0.6083, 0.4382, 0.8296], ["Be", 0.02, 0.5505, 0.6981], ["Be", 0.8105, 0.9752, 0.6794], ["Be", 0.5186, 0.6252, 0.895], ["O", 0.0953, 0.0031, 0.8732], ["O", 0.3654, 0.1914, 0.6718], ["Be", 0.7457, 0.1862, 0.8203], ["Be", 0.6387, 0.5777, 0.9413], ["O", 0.7116, 0.3439, 0.9584], ["O", 0.1181, 0.929, 0.7142], ["Ti", 0.4721, 0.7667, 0.8352], ["Ti", 0.3202, 0.9964, 0.6908], ["Ti", 0.6573, 0.5076, 0.8702], ["O", 0.9027, 0.5632, 0.9121], ["Be", 0.0777, 0.1591, 0.6826], ["Be", 0.9234, 0.3744, 0.8392], ["O", 0.1601, 0.5321, 0.7657], ["O", 0.6007, 0.897, 0.8087], ["O", 0.8285, 0.0591, 0.7153], ["O", 0.548, 0.6426, 0.7209], ["O", 0.7064, 0.8767, 0.7581], ["Be", 0.9718, 0.1254, 0.7366], ["N", 0.7912, 0.1066, 0.9583], ["Be", 0.3613, 0.4815, 0.8012], ["O", 0.6846, 0.8239, 0.6704], ["Be", 0.2844, 0.5584, 0.6994], ["O", 0.4051, 0.8166, 0.9159], ["O", 0.5335, 0.6967, 0.863], ["Ti", 0.7895, 0.5321, 0.7487], ["Be", 0.2487, 0.805, 0.9276], ["Be", 0.0829, 0.1262, 0.8914], ["Ti", 0.5393, 0.3764, 0.6882], ["N", 0.9325, 0.4386, 0.6715], ["Be", 0.3479, 0.484, 0.9487], ["Be", 0.5518, 0.7643, 0.7386], ["O", 0.9812, 0.006, 0.67], ["O", 0.4482, 0.9654, 0.6677], ["Be", 0.8374, 0.8516, 0.7551], ["O", 0.3831, 0.9354, 0.7877], ["Be", 0.9133, 0.0835, 0.9417], ["Be", 0.5475, 0.6792, 0.6852], ["O", 0.9776, 0.5378, 0.9617], ["O", 0.6363, 0.3777, 0.7722], ["Be", 0.1286, 0.7726, 0.8355], ["Be", 0.1082, 0.002, 0.8398], ["Be", 0.4414, 0.3531, 0.8353], ["O", 0.4186, 0.7404, 0.7561], ["Ti", 0.3998, 0.8963, 0.7432], ["Ti", 0.4269, 0.282, 0.7699], ["O", 0.1677, 0.6378, 0.9143], ["O", 0.5021, 0.5212, 0.959], ["Be", 0.1394, 0.4341, 0.7382], ["Be", 0.1235, 0.7923, 0.7264], ["Be", 0.848, 0.4171, 0.8944], ["Be", 0.4278, 0.8314, 0.6888], ["O", 0.1448, 0.6775, 0.8106], ["O", 0.9334, 0.0998, 0.9068], ["Be", 0.7842, 0.1504, 0.6964], ["Be", 0.1246, 0.5988, 0.877], ["O", 0.2273, 0.3325, 0.9591], ["Be", 0.8281, 0.5084, 0.949], ["Be", 0.2178, 0.8463, 0.7919], ["Ti", 0.397, 0.062, 0.8266], ["Be", 0.3088, 0.6343, 0.7749], ["N", 0.3875, 0.6712, 0.6753], ["O", 0.6137, 0.0487, 0.7579], ["O", 0.2865, 0.4514, 0.7243], ["O", 0.0889, 0.7169, 0.8672], ["Be", 0.7282, 0.9805, 0.7861], ["Be", 0.4437, 0.5014, 0.7364], ["Be", 0.0322, 0.8856, 0.6807], ["O", 0.4429, 0.4065, 0.8699], ["Be", 0.1463, 0.254, 0.8336], ["O", 0.8945, 0.7287, 0.6696], ["Be", 0.8584, 0.6256, 0.6949], ["O", 0.0131, 0.2823, 0.7494], ["Ti", 0.4306, 0.953, 0.8906], ["O", 0.4472, 0.0892, 0.7265], ["O", 0.8, 0.1074, 0.6653], ["Be", 0.5822, 0.211, 0.8808], ["O", 0.1544, 0.7788, 0.7607], ["O", 0.4271, 0.3432, 0.7243], ["O", 0.1268, 0.1723, 0.7152], ["O", 0.3488, 0.6146, 0.807], ["O", 0.2432, 0.1264, 0.7626], ["N", 0.1186, 0.2793, 0.8701], ["O", 0.7742, 0.6103, 0.9593], ["O", 0.4123, 0.8791, 0.852], ["O", 0.5843, 0.1184, 0.8165], ["Be", 0.6884, 0.9806, 0.7351], ["Be", 0.3169, 0.6499, 0.925], ["Be", 0.2693, 0.3044, 0.7192], ["O", 0.1234, 0.5004, 0.7063], ["O", 0.5262, 0.5122, 0.6683], ["O", 0.1095, 0.3018, 0.6681], ["Ti", 0.9476, 0.3402, 0.7822], ["N", 0.7233, 0.481, 0.7085], ["O", 0.9863, 0.6494, 0.715], ["O", 0.2339, 0.8487, 0.9599], ["O", 0.6313, 0.5976, 0.9071], ["O", 0.1682, 0.9129, 0.6625], ["Be", 0.0847, 0.6232, 0.774], ["O", 0.8236, 0.6485, 0.8629], ["Be", 0.1169, 0.0386, 0.7377], ["O", 0.4363, 0.123, 0.8661], ["O", 0.8278, 0.1966, 0.8511], ["Be", 0.0296, 0.5743, 0.9305], ["O", 0.8514, 0.2988, 0.9142], ["O", 0.0203, 0.0627, 0.9597], ["Be", 0.3368, 0.0147, 0.9513], ["O", 0.8065, 0.3564, 0.8154], ["O", 0.2398, 0.5799, 0.8575], ["O", 0.9737, 0.446, 0.8708], ["Ti", 0.6906, 0.1756, 0.9408], ["Be", 0.6059, 0.1493, 0.7329], ["O", 0.2953, 0.1222, 0.9623], ["O", 0.7296, 0.2354, 0.7117], ["O", 0.8151, 0.6994, 0.7567], ["N", 0.2859, 0.8276, 0.71], ["O", 0.5999, 0.1044, 0.9011], ["Be", 0.1936, 0.174, 0.9477], ["O", 0.3192, 0.6105, 0.9586]]}, "definitions": "The barrier for holes is the channel's valence edge less the insulator's, and that for electrons is the insulator's conduction edge less the channel's. By our own rule, the glass's valence edge passes over one filled level for every 20 anions, which in oxides usually puts it 0.2 to 0.7 eV under the highest, and with nitrogen can put it further. Its conduction edge passes over up to as many empty levels that are spread over fewer than ten atoms.", "run_times": ["r²SCAN and HSE06 on the channel's crystal (4 atoms): 11 s on 16 vCPUs (Intel Xeon).", "melt, quench and vibrations of the glass with PET-MAD, 6 runs (139 atoms): 2,732 to 3,923 s each on 4 vCPUs (AMD EPYC, Intel Xeon).", "r²SCAN relaxation of the glass in the DFT code, 6 runs (139 atoms): 199 to 431 s each on 16 vCPUs (AMD EPYC, Intel Xeon).", "levels of the glass in the DFT code, once with HSE06 and twice with dielectric-dependent PBE0, 6 runs (139 atoms): 222 to 507 s each on 16 vCPUs (AMD EPYC, Intel Xeon).", "melt and quench of the insulator on the channel with PET-MAD, 10 runs (316 atoms): 957 to 1,997 s each on 16 vCPUs (AMD EPYC, Intel Xeon).", "r²SCAN relaxation of the stack in the DFT code, 10 runs (406 atoms): 292 to 930 s each on 16 vCPUs (AMD EPYC, Intel Xeon)."]}